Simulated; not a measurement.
{"formula": "Ce2AuP2O", "space_group": "P-1", "property": "orbital make-up of the electronic states", "method": {"name": "r²SCAN, with Löwdin's projections of the states", "program": "our DFT code", "known_error": "In our tests on 61 crystals, our DFT code and VASP agreed within 0.05 eV on a centre and 1 point on a share nine times in ten, but another choice of orbitals often changes a share by 10 to 60% of itself, and typically moves a centre by 0.1 eV, or by 0.3 for an early metal's d and 0.7 for a metal's p."}, "notes": ["Our DFT code projects the states on free atoms' orbitals, made orthogonal by Löwdin's method, and our own script averages over energy, so counts and shares are approximate.", "A shell's centre is the mean energy of the middle 80% of its filled states, over all its element's atoms, and its marks are the means around their 10% and 90% points. Its count includes its share of the bonds, so a formally empty shell has one too.", "What a shell has below the lowest energy that is counted, as in the 2s bands of N, O and F, is left out, so its count can be short.", "Energies are from the valence-band top, and states are counted down to −12 eV. A shell may have gaps between its marks, so its centre is a mean and needn't be a level. Weight in a distant band can pull a mark far out, and the centre too.", "The shares of the highest filled and the lowest empty state are means over any states that are degenerate with them. Those within 0.3 eV can differ, since a flatter band nearby can outweigh that state.", "The rest of the states lies in shells that aren't named, such as most elements' outer s, or in no orbital, as between the atoms. Most metals' empty p shells aren't projected on, so their neighbours' counts and shares take in part of that weight.", "The d shell of Ce is wide enough to take in part of the neighbours' states, so its weight in the filled states can be too high.", "These states are calculated without spin–orbit coupling, which would split Au 5d and Ce 4f.", "The remaining notes are on the crystal's structure and ground state.", "r²SCAN leaves the 4f electron of trivalent Ce at the Fermi level, which can make an insulator a metal. A partly filled 4f shell has several states in r²SCAN, and a calculation can end in one that is up to 0.1 eV per atom above the lowest.", "Beside the open 4f shell of trivalent Ce, Eu or Yb, the gap in r²SCAN usually opens at the 4f levels, and was 4 to 8 times too narrow in our tests on five oxides.", "r²SCAN can choose the wrong magnetic order, or give one to a crystal that really has none."], "caution": "The crystal's structure or ground state is in some doubt; see the notes after the results.", "values": {"filled_shells": {"Ce 5d": {"electrons_per_atom": 1.7, "centre_eV": -3.91, "lower_mark_eV": -7.7, "upper_mark_eV": -1.3}, "Ce 4f": {"electrons_per_atom": 1.2, "centre_eV": -0.41, "lower_mark_eV": -3.2, "upper_mark_eV": -0.1}, "Au 5d": {"electrons_per_atom": 9.5, "centre_eV": -5.56, "lower_mark_eV": -6.8, "upper_mark_eV": -3.6}, "P 3p": {"electrons_per_atom": 3.7, "centre_eV": -3.38, "lower_mark_eV": -6.4, "upper_mark_eV": -1.3}, "O 2p": {"electrons_per_atom": 4.7, "centre_eV": -4.74, "lower_mark_eV": -5.5, "upper_mark_eV": -3.8}}, "shares_within_0.3_eV_of_the_valence_band_top_percent": {"Ce 4f": 91, "Ce 5d": 4, "P 3p": 3, "Au 5d": 1, "the rest": 1}, "shares_within_0.3_eV_of_the_conduction_band_bottom_percent": {"Ce 5d": 39, "Ce 4f": 36, "P 3p": 9, "Au 5d": 2, "O 2p": 1, "the rest": 13}, "shares_of_the_highest_filled_state_percent": {"Ce 4f": 73, "P 3p": 15, "Ce 5d": 6, "Au 5d": 3, "the rest": 2}, "shares_of_the_lowest_empty_state_percent": {"Ce 4f": 44, "Ce 5d": 39, "P 3p": 5, "Au 5d": 3, "O 2p": 1, "the rest": 9}, "other_spins_edge_below_the_valence_band_top_eV": 0.12, "other_spins_edge_above_the_conduction_band_bottom_eV": 0.06, "top_and_bottom_have_opposite_spins": false}, "structure": {"cell": {"a": 4.242, "b": 7.897, "c": 7.942, "alpha": 77.72, "beta": 75.15, "gamma": 75.28}, "sites": [["Ce", "2i", 0.1356, 0.1863, 0.0464], ["Ce", "2i", 0.1827, 0.7654, 0.3848], ["Au", "2i", 0.404, 0.3724, 0.2949], ["P", "2i", 0.1519, 0.4745, 0.7332], ["P", "2i", 0.4265, 0.954, 0.6429], ["O", "2i", 0.274, 0.8718, 0.0764]], "relaxed_in": "r²SCAN", "starting_structure": "a measured one from the Crystallography Open Database"}, "ground_state": {"method": "r²SCAN", "program": "our DFT code", "energy_above_hull_meV_per_atom": 0, "magnetic_order": "ferromagnetic", "kind_of_order_is_decided_in_this_method": false}, "notes_on_the_results": {"notes": ["The remaining notes are on the crystal's structure and ground state.", "The crystal's relaxation began in space group C2/m with 12 atoms in the primitive cell, and didn't keep that symmetry.", "The magnetic order is undecided, since an order that lay near or below parallel spins in rougher runs has no final run on this structure."]}, "run_times": {"this_property": ["Our DFT code, r²SCAN single point with density of states, with its SCF unconverged (24 atoms, 4×4×4 k-mesh, 448-point k-mesh for the density of states, spin-polarised): 6.2 min on 16 vCPUs (AMD EPYC).", "Our DFT code, r²SCAN single point with density of states (24 atoms, 4×4×4 k-mesh, 448-point k-mesh for the density of states, spin-polarised): 20 min on 32 vCPUs (AMD EPYC).", "Together these used 12 vCPU-hours."]}}